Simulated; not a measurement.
{"material": "amorphous Al₀.₈Sm₀.₂O₁.₅ on 4H-SiC", "family": "amorphous insulators on GaN and silicon carbide", "design": {"channel": "4H-SiC", "host": "Al", "guest": "Sm", "share": 0.2, "nitrogen": 0}, "what": "one periodic stack of amorphous Al₀.₈Sm₀.₂O₁.₅ and 4H-SiC(0001), with two interfaces", "formula": "Al35Sm9C120H24O78Si120", "method": "Quenched from the melt with the learned potential PET-MAD, and partly relaxed in r²SCAN (our DFT code) with the channel's inner planes held. The barriers use this stack's line-up, HSE06 edges for the channel, and dielectric-dependent PBE0 edges for the vibrating glass. The channel is two mirrored halves, whose backs are capped with hydrogen and face each other across a gap.", "check_against_measurements": {"summary": "Barriers for holes were compared with 18 photoemission values from three groups, mostly of simple oxides on GaN. A change of insulator within one group's values was 0.63 eV off, against 1.03 eV for predicting no change, but among the metal oxides alone it was hardly better than predicting no change. Barriers for electrons failed the same check (1.6 eV off, no better than no change), and oxynitrides, the interface's own dipole and the other properties are unchecked.", "properties": {"barrier for holes": {"bar": "missed, with an error in a change of 0.63 eV, where 0.5 was allowed and predicting no change gives 1.03", "least_change_taken_as_resolved": "0.65 eV"}}, "failed": {"barrier for electrons": "an error in a change of 1.63 eV, against a bar of 0.50 and 1.60 for predicting no change"}}, "known_limit": "Against 12 measured cases on GaN and SiC, ten of this method's conduction edges were within about 0.8 eV, as often high as low. MgO's was about 3 eV too low, and that of an oxide of Al and Ti 1.5 eV too high. So a change in the barrier for electrons between insulators was no better than predicting none. Where our DFT code holds a lanthanide's 4f shell in the core, it uses pslibrary's PAW files with an added f projector. That projector was set by agreement with VASP, so a repeat in VASP isn't wholly independent.", "caveats": ["The learned potential treated Sm as Y. DFT has Sm with its 4f shell in the core, so the edges leave out any 4f levels.", "By our own rule, a cell is partly crystallised if its cations' strongest Bragg peak is over half a perfect crystal's. Glassy ones have 0.15 to 0.4 of it, and some lie between.", "The hybrid's gaps of these glasses can miss those of real films by about 2 eV either way. Silica's is 9.9 eV against a measured 8.9 (Afanas'ev and Stesmans, 2000), and MgO's barriers on GaN are 2.3 eV for holes and 0.1 for electrons, against a measured 1.2 and 2.8 (Supardan and colleagues, 2019)."], "against_photoemission": "This very pair wasn't compared. In the check's Al₂O₃ on 4H-SiC, the insulator's conduction edge over the channel's valence edge is 0.82 eV below one group's measured value, and the barrier for holes is 0.71 eV above one group's measured value. This design may miss by another amount.", "quench_ps": 13.8, "partly_crystallised": false, "strongest_bragg_peak_of_the_cations": 0.299, "barriers_ev": {"electrons": 0.531, "holes": 3.1}, "r2scan_gap_at_one_k_point_ev": 2.967, "largest_force_left_ev_angstrom": 0.101, "structure_from_learned_potential": {"lattice_angstrom": [[9.228, 5.328, 0.0], [-9.228, 5.328, 0.0], [0.0, 0.0, 44.911]], "sites_fractional": [["Si", 0.0035, 0.505, 0.6113], ["Si", 0.167, 0.8378, 0.6106], ["Si", 0.9976, 0.0028, 0.6088], ["Si", 0.1645, 0.3356, 0.6096], ["Si", 0.3321, 0.6695, 0.6094], ["Si", 0.3311, 0.1715, 0.611], ["Si", 0.5066, 0.5073, 0.6116], ["Si", 0.6674, 0.8382, 0.6086], ["Si", 0.4991, 0.0017, 0.6103], ["Si", 0.6679, 0.3367, 0.6118], ["Si", 0.8355, 0.6745, 0.611], ["Si", 0.8336, 0.1697, 0.6096], ["C", 0.1664, 0.6708, 0.5963], ["C", 0.3335, 0.0045, 0.597], ["C", 0.1653, 0.1695, 0.5959], ["C", 0.3347, 0.5022, 0.5973], ["C", 0.4995, 0.8354, 0.5956], ["C", 0.5005, 0.3366, 0.5974], ["C", 0.6698, 0.6722, 0.5959], ["C", 0.8332, 0.0036, 0.5952], ["C", 0.6663, 0.1689, 0.5967], ["C", 0.8357, 0.5054, 0.5979], ["C", 0.0017, 0.8377, 0.5962], ["C", 0.9995, 0.338, 0.596], ["Si", 0.1662, 0.6672, 0.5542], ["Si", 0.3333, 0.0009, 0.5545], ["Si", 0.1666, 0.1672, 0.554], ["Si", 0.3338, 0.5002, 0.5546], ["Si", 0.4998, 0.8336, 0.5538], ["Si", 0.5001, 0.3338, 0.5549], ["Si", 0.6672, 0.6673, 0.5541], ["Si", 0.8332, 0.0005, 0.5536], ["Si", 0.6663, 0.167, 0.5545], ["Si", 0.8337, 0.5009, 0.555], ["Si", 0.0002, 0.8337, 0.5541], ["Si", 0.9998, 0.3343, 0.5541], ["C", 0.1667, 0.5, 0.5402], ["C", 0.3333, 0.8333, 0.5402], ["C", 0.1667, 1.0, 0.5402], ["C", 0.3333, 0.3333, 0.5402], ["C", 0.5, 0.6667, 0.5402], ["C", 0.5, 0.1667, 0.5402], ["C", 0.6667, 0.5, 0.5402], ["C", 0.8333, 0.8333, 0.5402], ["C", 0.6667, 1.0, 0.5402], ["C", 0.8333, 0.3333, 0.5402], ["C", 0.0, 0.6667, 0.5402], ["C", 0.0, 0.1667, 0.5402], ["Si", 0.1667, 0.5, 0.4981], ["Si", 0.3333, 0.8333, 0.4981], ["Si", 0.1667, 1.0, 0.4981], ["Si", 0.3333, 0.3333, 0.4981], ["Si", 0.5, 0.6667, 0.4981], ["Si", 0.5, 0.1667, 0.4981], ["Si", 0.6667, 0.5, 0.4981], ["Si", 0.8333, 0.8333, 0.4981], ["Si", 0.6667, 1.0, 0.4981], ["Si", 0.8333, 0.3333, 0.4981], ["Si", 0.0, 0.6667, 0.4981], ["Si", 0.0, 0.1667, 0.4981], ["C", 0.1667, 0.6667, 0.484], ["C", 0.3333, 0.0, 0.484], ["C", 0.1667, 0.1667, 0.484], ["C", 0.3333, 0.5, 0.484], ["C", 0.5, 0.8333, 0.484], ["C", 0.5, 0.3333, 0.484], ["C", 0.6667, 0.6667, 0.484], ["C", 0.8333, 0.0, 0.484], ["C", 0.6667, 0.1667, 0.484], ["C", 0.8333, 0.5, 0.484], ["C", 0.0, 0.8333, 0.484], ["C", 0.0, 0.3333, 0.484], ["Si", 0.1667, 0.6667, 0.442], ["Si", 0.3333, 0.0, 0.442], ["Si", 0.1667, 0.1667, 0.442], ["Si", 0.3333, 0.5, 0.442], ["Si", 0.5, 0.8333, 0.442], ["Si", 0.5, 0.3333, 0.442], ["Si", 0.6667, 0.6667, 0.442], ["Si", 0.8333, 0.0, 0.442], ["Si", 0.6667, 0.1667, 0.442], ["Si", 0.8333, 0.5, 0.442], ["Si", 0.0, 0.8333, 0.442], ["Si", 0.0, 0.3333, 0.442], ["C", 1.0, 0.5, 0.4281], ["C", 0.1667, 0.8333, 0.4281], ["C", 0.0, 0.0, 0.4281], ["C", 0.1667, 0.3333, 0.4281], ["C", 0.3333, 0.6667, 0.4281], ["C", 0.3333, 0.1667, 0.4281], ["C", 0.5, 0.5, 0.4281], ["C", 0.6667, 0.8333, 0.4281], ["C", 0.5, 1.0, 0.4281], ["C", 0.6667, 0.3333, 0.4281], ["C", 0.8333, 0.6667, 0.4281], ["C", 0.8333, 0.1667, 0.4281], ["Si", 1.0, 0.5, 0.3859], ["Si", 0.1667, 0.8333, 0.3859], ["Si", 0.0, 0.0, 0.3859], ["Si", 0.1667, 0.3333, 0.3859], ["Si", 0.3333, 0.6667, 0.3859], ["Si", 0.3333, 0.1667, 0.3859], ["Si", 0.5, 0.5, 0.3859], ["Si", 0.6667, 0.8333, 0.3859], ["Si", 0.5, 1.0, 0.3859], ["Si", 0.6667, 0.3333, 0.3859], ["Si", 0.8333, 0.6667, 0.3859], ["Si", 0.8333, 0.1667, 0.3859], ["C", 0.1667, 0.6667, 0.3719], ["C", 0.3333, 0.0, 0.3719], ["C", 0.1667, 0.1667, 0.3719], ["C", 0.3333, 0.5, 0.3719], ["C", 0.5, 0.8333, 0.3719], ["C", 0.5, 0.3333, 0.3719], ["C", 0.6667, 0.6667, 0.3719], ["C", 0.8333, 0.0, 0.3719], ["C", 0.6667, 0.1667, 0.3719], ["C", 0.8333, 0.5, 0.3719], ["C", 0.0, 0.8333, 0.3719], ["C", 0.0, 0.3333, 0.3719], ["H", 0.1667, 0.6667, 0.3481], ["H", 0.3333, 0.0, 0.3481], ["H", 0.1667, 0.1667, 0.3481], ["H", 0.3333, 0.5, 0.3481], ["H", 0.5, 0.8333, 0.3481], ["H", 0.5, 0.3333, 0.3481], ["H", 0.6667, 0.6667, 0.3481], ["H", 0.8333, 0.0, 0.3481], ["H", 0.6667, 0.1667, 0.3481], ["H", 0.8333, 0.5, 0.3481], ["H", 0.0, 0.8333, 0.3481], ["H", 0.0, 0.3333, 0.3481], ["Si", 0.0051, 0.5039, 0.0005], ["Si", 0.1653, 0.8353, 0.9995], ["Si", 0.0027, 0.0042, 0.9991], ["Si", 0.1704, 0.3326, 0.9996], ["Si", 0.3339, 0.6692, 0.9992], ["Si", 0.3356, 0.1699, 0.0007], ["Si", 0.4998, 0.5006, 0.0005], ["Si", 0.6676, 0.833, 0.0004], ["Si", 0.5007, 0.0062, 0.999], ["Si", 0.6714, 0.3374, 0.0006], ["Si", 0.8338, 0.6687, 0.0003], ["Si", 0.8359, 0.1677, 0.9989], ["C", 0.1691, 0.6699, 0.0142], ["C", 0.3336, 0.0017, 0.0134], ["C", 0.1694, 0.1682, 0.0147], ["C", 0.334, 0.5019, 0.0135], ["C", 0.5012, 0.8375, 0.0127], ["C", 0.5034, 0.3363, 0.0144], ["C", 0.6657, 0.6666, 0.0146], ["C", 0.8334, 0.0012, 0.0135], ["C", 0.6697, 0.1689, 0.0136], ["C", 0.8372, 0.5027, 0.014], ["C", 0.9999, 0.8359, 0.0137], ["C", 0.0024, 0.3341, 0.0129], ["Si", 0.1671, 0.6672, 0.056], ["Si", 0.3333, 0.0001, 0.0558], ["Si", 0.1671, 0.1667, 0.0562], ["Si", 0.3333, 0.5002, 0.0559], ["Si", 0.5001, 0.8343, 0.0555], ["Si", 0.5006, 0.334, 0.0563], ["Si", 0.6664, 0.6666, 0.0563], ["Si", 0.8333, 0.0003, 0.0557], ["Si", 0.6673, 0.1667, 0.0558], ["Si", 0.834, 0.5005, 0.0561], ["Si", 0.0, 0.834, 0.0558], ["Si", 0.0003, 0.3331, 0.0557], ["C", 0.1667, 0.5, 0.07], ["C", 0.3333, 0.8333, 0.07], ["C", 0.1667, 1.0, 0.07], ["C", 0.3333, 0.3333, 0.07], ["C", 0.5, 0.6667, 0.07], ["C", 0.5, 0.1667, 0.07], ["C", 0.6667, 0.5, 0.07], ["C", 0.8333, 0.8333, 0.07], ["C", 0.6667, 1.0, 0.07], ["C", 0.8333, 0.3333, 0.07], ["C", 0.0, 0.6667, 0.07], ["C", 0.0, 0.1667, 0.07], ["Si", 0.1667, 0.5, 0.1121], ["Si", 0.3333, 0.8333, 0.1121], ["Si", 0.1667, 1.0, 0.1121], ["Si", 0.3333, 0.3333, 0.1121], ["Si", 0.5, 0.6667, 0.1121], ["Si", 0.5, 0.1667, 0.1121], ["Si", 0.6667, 0.5, 0.1121], ["Si", 0.8333, 0.8333, 0.1121], ["Si", 0.6667, 1.0, 0.1121], ["Si", 0.8333, 0.3333, 0.1121], ["Si", 0.0, 0.6667, 0.1121], ["Si", 0.0, 0.1667, 0.1121], ["C", 0.1667, 0.6667, 0.1262], ["C", 0.3333, 0.0, 0.1262], ["C", 0.1667, 0.1667, 0.1262], ["C", 0.3333, 0.5, 0.1262], ["C", 0.5, 0.8333, 0.1262], ["C", 0.5, 0.3333, 0.1262], ["C", 0.6667, 0.6667, 0.1262], ["C", 0.8333, 0.0, 0.1262], ["C", 0.6667, 0.1667, 0.1262], ["C", 0.8333, 0.5, 0.1262], ["C", 0.0, 0.8333, 0.1262], ["C", 0.0, 0.3333, 0.1262], ["Si", 0.1667, 0.6667, 0.1682], ["Si", 0.3333, 0.0, 0.1682], ["Si", 0.1667, 0.1667, 0.1682], ["Si", 0.3333, 0.5, 0.1682], ["Si", 0.5, 0.8333, 0.1682], ["Si", 0.5, 0.3333, 0.1682], ["Si", 0.6667, 0.6667, 0.1682], ["Si", 0.8333, 0.0, 0.1682], ["Si", 0.6667, 0.1667, 0.1682], ["Si", 0.8333, 0.5, 0.1682], ["Si", 0.0, 0.8333, 0.1682], ["Si", 0.0, 0.3333, 0.1682], ["C", 1.0, 0.5, 0.1821], ["C", 0.1667, 0.8333, 0.1821], ["C", 0.0, 0.0, 0.1821], ["C", 0.1667, 0.3333, 0.1821], ["C", 0.3333, 0.6667, 0.1821], ["C", 0.3333, 0.1667, 0.1821], ["C", 0.5, 0.5, 0.1821], ["C", 0.6667, 0.8333, 0.1821], ["C", 0.5, 1.0, 0.1821], ["C", 0.6667, 0.3333, 0.1821], ["C", 0.8333, 0.6667, 0.1821], ["C", 0.8333, 0.1667, 0.1821], ["Si", 1.0, 0.5, 0.2243], ["Si", 0.1667, 0.8333, 0.2243], ["Si", 0.0, 0.0, 0.2243], ["Si", 0.1667, 0.3333, 0.2243], ["Si", 0.3333, 0.6667, 0.2243], ["Si", 0.3333, 0.1667, 0.2243], ["Si", 0.5, 0.5, 0.2243], ["Si", 0.6667, 0.8333, 0.2243], ["Si", 0.5, 1.0, 0.2243], ["Si", 0.6667, 0.3333, 0.2243], ["Si", 0.8333, 0.6667, 0.2243], ["Si", 0.8333, 0.1667, 0.2243], ["C", 0.1667, 0.6667, 0.2383], ["C", 0.3333, 0.0, 0.2383], ["C", 0.1667, 0.1667, 0.2383], ["C", 0.3333, 0.5, 0.2383], ["C", 0.5, 0.8333, 0.2383], ["C", 0.5, 0.3333, 0.2383], ["C", 0.6667, 0.6667, 0.2383], ["C", 0.8333, 0.0, 0.2383], ["C", 0.6667, 0.1667, 0.2383], ["C", 0.8333, 0.5, 0.2383], ["C", 0.0, 0.8333, 0.2383], ["C", 0.0, 0.3333, 0.2383], ["H", 0.1667, 0.6667, 0.2621], ["H", 0.3333, 0.0, 0.2621], ["H", 0.1667, 0.1667, 0.2621], ["H", 0.3333, 0.5, 0.2621], ["H", 0.5, 0.8333, 0.2621], ["H", 0.5, 0.3333, 0.2621], ["H", 0.6667, 0.6667, 0.2621], ["H", 0.8333, 0.0, 0.2621], ["H", 0.6667, 0.1667, 0.2621], ["H", 0.8333, 0.5, 0.2621], ["H", 0.0, 0.8333, 0.2621], ["H", 0.0, 0.3333, 0.2621], ["O", 0.8425, 0.7001, 0.6476], ["Sm", 0.3608, 0.0385, 0.6837], ["O", 0.8633, 0.0137, 0.9155], ["O", 0.9273, 0.5228, 0.7468], ["O", 0.8438, 0.1694, 0.9614], ["O", 0.6877, 0.6439, 0.909], ["Al", 0.0122, 0.7024, 0.7331], ["O", 0.3241, 0.4893, 0.9144], ["O", 0.622, 0.2952, 0.8261], ["O", 0.0072, 0.0242, 0.9639], ["Al", 0.0095, 0.2573, 0.839], ["O", 0.3716, 0.6029, 0.7386], ["Al", 0.5239, 0.263, 0.7929], ["O", 0.8603, 0.7173, 0.7505], ["O", 0.1657, 0.8019, 0.7566], ["Al", 0.994, 0.331, 0.67], ["Al", 0.7021, 0.1434, 0.7117], ["O", 0.4882, 0.9828, 0.6467], ["Al", 0.5171, 0.2, 0.9432], ["Al", 0.4155, 0.7973, 0.8325], ["Al", 0.8056, 0.4249, 0.8333], ["O", 0.6638, 0.9791, 0.6925], ["O", 0.9698, 0.8298, 0.882], ["O", 0.3309, 0.6837, 0.6459], ["O", 0.1285, 0.9166, 0.8109], ["O", 0.0269, 0.5052, 0.6483], ["O", 0.3539, 0.8082, 0.6926], ["O", 0.1365, 0.0232, 0.6903], ["O", 0.1809, 0.2711, 0.7533], ["Al", 0.4956, 0.7884, 0.7226], ["O", 0.0031, 0.3092, 0.9131], ["O", 0.1556, 0.8268, 0.9634], ["O", 0.3081, 0.1665, 0.6474], ["O", 0.8682, 0.5625, 0.8047], ["Sm", 0.9905, 0.9836, 0.7892], ["O", 0.3049, 0.0845, 0.7346], ["Al", 0.0109, 0.1562, 0.9389], ["Al", 0.3371, 0.9652, 0.7546], ["Al", 0.8882, 0.942, 0.8834], ["O", 0.7781, 0.1673, 0.7483], ["O", 0.3564, 0.1886, 0.9642], ["O", 0.8483, 0.3214, 0.6958], ["Al", 0.1596, 0.1831, 0.6688], ["O", 0.9487, 0.6052, 0.9158], ["Al", 0.8204, 0.8452, 0.7312], ["O", 0.1745, 0.2038, 0.9147], ["O", 0.2437, 0.7743, 0.8413], ["O", 0.1535, 0.493, 0.6952], ["Al", 0.1678, 0.3494, 0.8976], ["Al", 0.0024, 0.8436, 0.6713], ["O", 0.8275, 0.8343, 0.6912], ["Al", 0.3221, 0.5901, 0.7761], ["Sm", 0.8493, 0.3657, 0.9286], ["Al", 0.6652, 0.6579, 0.9479], ["O", 0.6597, 0.8359, 0.744], ["O", 0.6157, 0.3942, 0.7674], ["Al", 0.0951, 0.6758, 0.9414], ["O", 0.181, 0.3682, 0.858], ["Al", 0.8403, 0.6414, 0.8926], ["O", 0.5001, 0.5036, 0.9629], ["O", 0.6743, 0.336, 0.6473], ["Al", 0.6699, 0.6401, 0.6737], ["Sm", 0.1937, 0.86, 0.8793], ["O", 0.9899, 0.9981, 0.7417], ["Al", 0.3489, 0.6603, 0.9252], ["Al", 0.2404, 0.299, 0.7897], ["Al", 0.5615, 0.6655, 0.8822], ["Sm", 0.6275, 0.9796, 0.7781], ["Al", 0.4984, 0.8319, 0.6655], ["O", 0.1344, 0.5088, 0.778], ["O", 0.6677, 0.8542, 0.6457], ["O", 0.7771, 0.4879, 0.8687], ["Sm", 0.1074, 0.6823, 0.7994], ["O", 0.469, 0.3052, 0.9184], ["O", 0.4931, 0.4798, 0.8638], ["O", 0.5048, 0.673, 0.6907], ["O", 0.1789, 0.3199, 0.9633], ["Sm", 0.5313, 0.2961, 0.8736], ["O", 0.3943, 0.7583, 0.7939], ["Al", 0.3035, 0.0508, 0.8196], ["O", 0.1465, 0.3206, 0.6462], ["O", 0.4317, 0.0586, 0.7897], ["O", 0.6982, 0.5221, 0.6962], ["O", 0.6299, 0.1808, 0.9131], ["O", 0.3446, 0.2258, 0.8046], ["O", 0.7795, 0.9264, 0.8023], ["O", 0.8476, 0.1679, 0.646], ["O", 0.3494, 0.4784, 0.803], ["O", 0.052, 0.7258, 0.6953], ["O", 0.5075, 0.0309, 0.9622], ["O", 0.3288, 0.6717, 0.9632], ["Sm", 0.6549, 0.9846, 0.9315], ["O", 0.5216, 0.7704, 0.9097], ["Al", 0.3591, 0.4876, 0.8429], ["O", 0.3415, 0.0715, 0.858], ["Al", 0.3341, 0.3272, 0.9394], ["O", 0.2745, 0.3087, 0.6989], ["O", 0.5334, 0.5302, 0.6469], ["O", 0.0126, 0.5136, 0.9636], ["O", 0.5745, 0.1948, 0.7014], ["O", 0.7188, 0.8177, 0.8651], ["Al", 0.1728, 0.1388, 0.7259], ["Al", 0.7013, 0.3682, 0.6853], ["Al", 0.7365, 0.9458, 0.8385], ["O", 0.1557, 0.8325, 0.6478], ["O", 0.8148, 0.6621, 0.9644], ["O", 0.9068, 0.0776, 0.8554], ["O", 0.6619, 0.815, 0.9634], ["O", 0.5829, 0.9592, 0.8323], ["O", 0.0733, 0.2034, 0.808], ["Al", 0.1766, 0.6656, 0.6739], ["O", 0.9184, 0.3511, 0.835], ["O", 0.4281, 0.668, 0.854], ["Sm", 0.0001, 0.3607, 0.7405], ["O", 0.473, 0.9298, 0.7415], ["Al", 0.8283, 0.0078, 0.6705], ["Al", 0.3281, 0.4987, 0.7032], ["Al", 0.7897, 0.5343, 0.7674], ["O", 0.9872, 0.0001, 0.6461], ["O", 0.2319, 0.7247, 0.9128], ["O", 0.6729, 0.3333, 0.9638], ["O", 0.9872, 0.1688, 0.6896]]}, "structure_after_r2scan": {"lattice_angstrom": [[9.228, 5.328, 0.0], [-9.228, 5.328, 0.0], [0.0, 0.0, 44.911]], "sites_fractional": [["Si", 0.0026, 0.5015, 0.611], ["Si", 0.1654, 0.8347, 0.6103], ["Si", 0.9963, 0.9997, 0.6086], ["Si", 0.1634, 0.3319, 0.6094], ["Si", 0.3311, 0.6663, 0.6091], ["Si", 0.3295, 0.1684, 0.6108], ["Si", 0.5053, 0.5039, 0.6114], ["Si", 0.6663, 0.8346, 0.6083], ["Si", 0.4985, 0.998, 0.6102], ["Si", 0.6663, 0.3332, 0.6117], ["Si", 0.8344, 0.6706, 0.6105], ["Si", 0.8324, 0.1664, 0.6092], ["C", 0.1654, 0.6681, 0.5962], ["C", 0.3328, 0.0018, 0.5971], ["C", 0.164, 0.1664, 0.5957], ["C", 0.3334, 0.4992, 0.5972], ["C", 0.4985, 0.8321, 0.5954], ["C", 0.4993, 0.3337, 0.5973], ["C", 0.6686, 0.6691, 0.5957], ["C", 0.8319, 0.0006, 0.5951], ["C", 0.6652, 0.1662, 0.5967], ["C", 0.8345, 0.5019, 0.5978], ["C", 0.0004, 0.835, 0.596], ["C", 0.9986, 0.3348, 0.5959], ["Si", 0.166, 0.6668, 0.5542], ["Si", 0.3333, 0.0004, 0.5545], ["Si", 0.1663, 0.1666, 0.5539], ["Si", 0.3336, 0.4996, 0.5546], ["Si", 0.4997, 0.833, 0.5538], ["Si", 0.4998, 0.3333, 0.5549], ["Si", 0.667, 0.6668, 0.554], ["Si", 0.833, 0.0, 0.5535], ["Si", 0.6661, 0.1665, 0.5545], ["Si", 0.8336, 0.5003, 0.5549], ["Si", 0.0001, 0.8334, 0.554], ["Si", 0.9996, 0.3338, 0.554], ["C", 0.1667, 0.5, 0.5402], ["C", 0.3333, 0.8333, 0.5402], ["C", 0.1667, 1.0, 0.5402], ["C", 0.3333, 0.3333, 0.5402], ["C", 0.5, 0.6667, 0.5402], ["C", 0.5, 0.1667, 0.5402], ["C", 0.6667, 0.5, 0.5402], ["C", 0.8333, 0.8333, 0.5402], ["C", 0.6667, 1.0, 0.5402], ["C", 0.8333, 0.3333, 0.5402], ["C", 0.0, 0.6667, 0.5402], ["C", 0.0, 0.1667, 0.5402], ["Si", 0.1667, 0.5, 0.4981], ["Si", 0.3333, 0.8333, 0.4981], ["Si", 0.1667, 1.0, 0.4981], ["Si", 0.3333, 0.3333, 0.4981], ["Si", 0.5, 0.6667, 0.4981], ["Si", 0.5, 0.1667, 0.4981], ["Si", 0.6667, 0.5, 0.4981], ["Si", 0.8333, 0.8333, 0.4981], ["Si", 0.6667, 1.0, 0.4981], ["Si", 0.8333, 0.3333, 0.4981], ["Si", 0.0, 0.6667, 0.4981], ["Si", 0.0, 0.1667, 0.4981], ["C", 0.1667, 0.6667, 0.484], ["C", 0.3333, 0.0, 0.484], ["C", 0.1667, 0.1667, 0.484], ["C", 0.3333, 0.5, 0.484], ["C", 0.5, 0.8333, 0.484], ["C", 0.5, 0.3333, 0.484], ["C", 0.6667, 0.6667, 0.484], ["C", 0.8333, 0.0, 0.484], ["C", 0.6667, 0.1667, 0.484], ["C", 0.8333, 0.5, 0.484], ["C", 0.0, 0.8333, 0.484], ["C", 0.0, 0.3333, 0.484], ["Si", 0.1667, 0.6667, 0.442], ["Si", 0.3333, 0.0, 0.442], ["Si", 0.1667, 0.1667, 0.442], ["Si", 0.3333, 0.5, 0.442], ["Si", 0.5, 0.8333, 0.442], ["Si", 0.5, 0.3333, 0.442], ["Si", 0.6667, 0.6667, 0.442], ["Si", 0.8333, 0.0, 0.442], ["Si", 0.6667, 0.1667, 0.442], ["Si", 0.8333, 0.5, 0.442], ["Si", 0.0, 0.8333, 0.442], ["Si", 0.0, 0.3333, 0.442], ["C", 1.0, 0.5, 0.4281], ["C", 0.1667, 0.8333, 0.4281], ["C", 0.0, 0.0, 0.4281], ["C", 0.1667, 0.3333, 0.4281], ["C", 0.3333, 0.6667, 0.4281], ["C", 0.3333, 0.1667, 0.4281], ["C", 0.5, 0.5, 0.4281], ["C", 0.6667, 0.8333, 0.4281], ["C", 0.5, 1.0, 0.4281], ["C", 0.6667, 0.3333, 0.4281], ["C", 0.8333, 0.6667, 0.4281], ["C", 0.8333, 0.1667, 0.4281], ["Si", 1.0, 0.5, 0.3859], ["Si", 0.1667, 0.8333, 0.3859], ["Si", 0.0, 0.0, 0.3859], ["Si", 0.1667, 0.3333, 0.3859], ["Si", 0.3333, 0.6667, 0.3859], ["Si", 0.3333, 0.1667, 0.3859], ["Si", 0.5, 0.5, 0.3859], ["Si", 0.6667, 0.8333, 0.3859], ["Si", 0.5, 1.0, 0.3859], ["Si", 0.6667, 0.3333, 0.3859], ["Si", 0.8333, 0.6667, 0.3859], ["Si", 0.8333, 0.1667, 0.3859], ["C", 0.1667, 0.6667, 0.3719], ["C", 0.3333, 0.0, 0.3719], ["C", 0.1667, 0.1667, 0.3719], ["C", 0.3333, 0.5, 0.3719], ["C", 0.5, 0.8333, 0.3719], ["C", 0.5, 0.3333, 0.3719], ["C", 0.6667, 0.6667, 0.3719], ["C", 0.8333, 0.0, 0.3719], ["C", 0.6667, 0.1667, 0.3719], ["C", 0.8333, 0.5, 0.3719], ["C", 0.0, 0.8333, 0.3719], ["C", 0.0, 0.3333, 0.3719], ["H", 0.1667, 0.6667, 0.3481], ["H", 0.3333, 0.0, 0.3481], ["H", 0.1667, 0.1667, 0.3481], ["H", 0.3333, 0.5, 0.3481], ["H", 0.5, 0.8333, 0.3481], ["H", 0.5, 0.3333, 0.3481], ["H", 0.6667, 0.6667, 0.3481], ["H", 0.8333, 0.0, 0.3481], ["H", 0.6667, 0.1667, 0.3481], ["H", 0.8333, 0.5, 0.3481], ["H", 0.0, 0.8333, 0.3481], ["H", 0.0, 0.3333, 0.3481], ["Si", 0.0035, 0.5009, 0.0007], ["Si", 0.1649, 0.8326, 0.9996], ["Si", 0.001, 0.0005, 0.9996], ["Si", 0.1685, 0.329, 0.9997], ["Si", 0.3326, 0.6649, 0.9998], ["Si", 0.3331, 0.1661, 0.0015], ["Si", 0.4986, 0.4974, 0.0006], ["Si", 0.667, 0.8291, 0.0007], ["Si", 0.4986, 0.0029, 0.9996], ["Si", 0.6692, 0.3339, 0.0007], ["Si", 0.8324, 0.6653, 0.0001], ["Si", 0.8345, 0.1644, 0.999], ["C", 0.1681, 0.6672, 0.0143], ["C", 0.332, 0.9986, 0.0139], ["C", 0.1675, 0.1652, 0.0149], ["C", 0.3327, 0.4984, 0.0137], ["C", 0.5004, 0.8344, 0.0127], ["C", 0.5018, 0.3334, 0.0145], ["C", 0.6651, 0.6635, 0.0147], ["C", 0.8322, 0.9982, 0.0137], ["C", 0.6686, 0.1662, 0.0137], ["C", 0.8357, 0.4998, 0.0139], ["C", 0.999, 0.8326, 0.0136], ["C", 0.0012, 0.3316, 0.0129], ["Si", 0.1669, 0.6668, 0.056], ["Si", 0.3327, 0.9994, 0.056], ["Si", 0.1667, 0.1662, 0.0563], ["Si", 0.333, 0.4994, 0.0559], ["Si", 0.5, 0.8339, 0.0556], ["Si", 0.5004, 0.3337, 0.0563], ["Si", 0.6663, 0.666, 0.0563], ["Si", 0.8329, 0.9997, 0.0558], ["Si", 0.6673, 0.1663, 0.0558], ["Si", 0.8338, 0.5, 0.056], ["Si", 0.9998, 0.8333, 0.0557], ["Si", 0.0002, 0.3327, 0.0556], ["C", 0.1667, 0.5, 0.07], ["C", 0.3333, 0.8333, 0.07], ["C", 0.1667, 1.0, 0.07], ["C", 0.3333, 0.3333, 0.07], ["C", 0.5, 0.6667, 0.07], ["C", 0.5, 0.1667, 0.07], ["C", 0.6667, 0.5, 0.07], ["C", 0.8333, 0.8333, 0.07], ["C", 0.6667, 1.0, 0.07], ["C", 0.8333, 0.3333, 0.07], ["C", 0.0, 0.6667, 0.07], ["C", 0.0, 0.1667, 0.07], ["Si", 0.1667, 0.5, 0.1121], ["Si", 0.3333, 0.8333, 0.1121], ["Si", 0.1667, 1.0, 0.1121], ["Si", 0.3333, 0.3333, 0.1121], ["Si", 0.5, 0.6667, 0.1121], ["Si", 0.5, 0.1667, 0.1121], ["Si", 0.6667, 0.5, 0.1121], ["Si", 0.8333, 0.8333, 0.1121], ["Si", 0.6667, 1.0, 0.1121], ["Si", 0.8333, 0.3333, 0.1121], ["Si", 0.0, 0.6667, 0.1121], ["Si", 0.0, 0.1667, 0.1121], ["C", 0.1667, 0.6667, 0.1262], ["C", 0.3333, 0.0, 0.1262], ["C", 0.1667, 0.1667, 0.1262], ["C", 0.3333, 0.5, 0.1262], ["C", 0.5, 0.8333, 0.1262], ["C", 0.5, 0.3333, 0.1262], ["C", 0.6667, 0.6667, 0.1262], ["C", 0.8333, 0.0, 0.1262], ["C", 0.6667, 0.1667, 0.1262], ["C", 0.8333, 0.5, 0.1262], ["C", 0.0, 0.8333, 0.1262], ["C", 0.0, 0.3333, 0.1262], ["Si", 0.1667, 0.6667, 0.1682], ["Si", 0.3333, 0.0, 0.1682], ["Si", 0.1667, 0.1667, 0.1682], ["Si", 0.3333, 0.5, 0.1682], ["Si", 0.5, 0.8333, 0.1682], ["Si", 0.5, 0.3333, 0.1682], ["Si", 0.6667, 0.6667, 0.1682], ["Si", 0.8333, 0.0, 0.1682], ["Si", 0.6667, 0.1667, 0.1682], ["Si", 0.8333, 0.5, 0.1682], ["Si", 0.0, 0.8333, 0.1682], ["Si", 0.0, 0.3333, 0.1682], ["C", 1.0, 0.5, 0.1821], ["C", 0.1667, 0.8333, 0.1821], ["C", 0.0, 0.0, 0.1821], ["C", 0.1667, 0.3333, 0.1821], ["C", 0.3333, 0.6667, 0.1821], ["C", 0.3333, 0.1667, 0.1821], ["C", 0.5, 0.5, 0.1821], ["C", 0.6667, 0.8333, 0.1821], ["C", 0.5, 1.0, 0.1821], ["C", 0.6667, 0.3333, 0.1821], ["C", 0.8333, 0.6667, 0.1821], ["C", 0.8333, 0.1667, 0.1821], ["Si", 1.0, 0.5, 0.2243], ["Si", 0.1667, 0.8333, 0.2243], ["Si", 0.0, 0.0, 0.2243], ["Si", 0.1667, 0.3333, 0.2243], ["Si", 0.3333, 0.6667, 0.2243], ["Si", 0.3333, 0.1667, 0.2243], ["Si", 0.5, 0.5, 0.2243], ["Si", 0.6667, 0.8333, 0.2243], ["Si", 0.5, 1.0, 0.2243], ["Si", 0.6667, 0.3333, 0.2243], ["Si", 0.8333, 0.6667, 0.2243], ["Si", 0.8333, 0.1667, 0.2243], ["C", 0.1667, 0.6667, 0.2383], ["C", 0.3333, 0.0, 0.2383], ["C", 0.1667, 0.1667, 0.2383], ["C", 0.3333, 0.5, 0.2383], ["C", 0.5, 0.8333, 0.2383], ["C", 0.5, 0.3333, 0.2383], ["C", 0.6667, 0.6667, 0.2383], ["C", 0.8333, 0.0, 0.2383], ["C", 0.6667, 0.1667, 0.2383], ["C", 0.8333, 0.5, 0.2383], ["C", 0.0, 0.8333, 0.2383], ["C", 0.0, 0.3333, 0.2383], ["H", 0.1667, 0.6667, 0.2621], ["H", 0.3333, 0.0, 0.2621], ["H", 0.1667, 0.1667, 0.2621], ["H", 0.3333, 0.5, 0.2621], ["H", 0.5, 0.8333, 0.2621], ["H", 0.5, 0.3333, 0.2621], ["H", 0.6667, 0.6667, 0.2621], ["H", 0.8333, 0.0, 0.2621], ["H", 0.6667, 0.1667, 0.2621], ["H", 0.8333, 0.5, 0.2621], ["H", 0.0, 0.8333, 0.2621], ["H", 0.0, 0.3333, 0.2621], ["O", 0.8415, 0.6936, 0.6471], ["Sm", 0.3587, 0.0296, 0.6833], ["O", 0.8593, 0.0018, 0.9156], ["O", 0.9263, 0.5095, 0.748], ["O", 0.842, 0.1629, 0.9614], ["O", 0.6866, 0.6246, 0.909], ["Al", 0.0081, 0.6862, 0.7329], ["O", 0.317, 0.4672, 0.9146], ["O", 0.6221, 0.2759, 0.8251], ["O", 0.0033, 0.0159, 0.9643], ["Al", 0.0059, 0.2411, 0.8384], ["O", 0.3698, 0.5855, 0.7382], ["Al", 0.5188, 0.2466, 0.7928], ["O", 0.8562, 0.7036, 0.7503], ["O", 0.1594, 0.7849, 0.7569], ["Al", 0.9925, 0.3244, 0.6688], ["Al", 0.7035, 0.1379, 0.7105], ["O", 0.489, 0.9759, 0.6464], ["Al", 0.5096, 0.19, 0.9442], ["Al", 0.4097, 0.775, 0.8334], ["Al", 0.8017, 0.4095, 0.8332], ["O", 0.6633, 0.9733, 0.6917], ["O", 0.9602, 0.8173, 0.8802], ["O", 0.3302, 0.6786, 0.6456], ["O", 0.1282, 0.8923, 0.8125], ["O", 0.0266, 0.4991, 0.648], ["O", 0.3528, 0.7962, 0.6925], ["O", 0.1302, 0.0138, 0.6901], ["O", 0.1813, 0.2508, 0.7536], ["Al", 0.4901, 0.7722, 0.7226], ["O", 0.9984, 0.2958, 0.912], ["O", 0.1592, 0.8237, 0.9634], ["O", 0.3036, 0.1616, 0.647], ["O", 0.8562, 0.5466, 0.8051], ["Sm", 0.9797, 0.949, 0.7895], ["O", 0.298, 0.0658, 0.7348], ["Al", 0.0035, 0.1445, 0.9394], ["Al", 0.3298, 0.9462, 0.7546], ["Al", 0.8825, 0.9303, 0.8834], ["O", 0.7746, 0.1548, 0.747], ["O", 0.35, 0.18, 0.965], ["O", 0.8482, 0.3159, 0.6946], ["Al", 0.1549, 0.1744, 0.6686], ["O", 0.9657, 0.6147, 0.9145], ["Al", 0.8155, 0.8303, 0.7301], ["O", 0.1653, 0.1859, 0.9152], ["O", 0.2379, 0.747, 0.8426], ["O", 0.1563, 0.4847, 0.6941], ["Al", 0.162, 0.3303, 0.897], ["Al", 0.0004, 0.8339, 0.6708], ["O", 0.8251, 0.8246, 0.6904], ["Al", 0.3256, 0.5703, 0.7762], ["Sm", 0.8466, 0.3628, 0.9274], ["Al", 0.6624, 0.65, 0.9476], ["O", 0.6559, 0.8207, 0.7432], ["O", 0.61, 0.3783, 0.7674], ["Al", 0.1046, 0.6718, 0.9422], ["O", 0.1788, 0.3469, 0.8576], ["Al", 0.841, 0.6315, 0.8921], ["O", 0.498, 0.4981, 0.963], ["O", 0.6708, 0.3298, 0.6472], ["Al", 0.6707, 0.6334, 0.6729], ["Sm", 0.1853, 0.8397, 0.8808], ["O", 0.9832, 0.9839, 0.7408], ["Al", 0.3473, 0.6378, 0.9264], ["Al", 0.2338, 0.2767, 0.7903], ["Al", 0.5588, 0.6446, 0.8824], ["Sm", 0.624, 0.9695, 0.7786], ["Al", 0.4989, 0.8252, 0.6653], ["O", 0.1378, 0.4837, 0.7778], ["O", 0.6671, 0.8483, 0.6454], ["O", 0.7831, 0.4719, 0.8696], ["Sm", 0.1007, 0.6519, 0.8001], ["O", 0.4591, 0.2911, 0.9192], ["O", 0.4937, 0.4628, 0.864], ["O", 0.5037, 0.6639, 0.6903], ["O", 0.1741, 0.3118, 0.9633], ["Sm", 0.5284, 0.2708, 0.8745], ["O", 0.3909, 0.736, 0.7947], ["Al", 0.3014, 0.0299, 0.8199], ["O", 0.1433, 0.3132, 0.646], ["O", 0.4271, 0.0408, 0.7894], ["O", 0.6991, 0.5169, 0.6959], ["O", 0.6178, 0.169, 0.9128], ["O", 0.3391, 0.2046, 0.8055], ["O", 0.7662, 0.8995, 0.8037], ["O", 0.8468, 0.163, 0.6457], ["O", 0.3488, 0.4566, 0.8032], ["O", 0.0512, 0.7149, 0.6951], ["O", 0.5014, 0.025, 0.9628], ["O", 0.3255, 0.6613, 0.9637], ["Sm", 0.6447, 0.9708, 0.9308], ["O", 0.5199, 0.7424, 0.9111], ["Al", 0.3586, 0.4675, 0.8429], ["O", 0.3407, 0.0507, 0.8579], ["Al", 0.3251, 0.3131, 0.9399], ["O", 0.2713, 0.2976, 0.6987], ["O", 0.532, 0.5249, 0.6467], ["O", 0.0108, 0.5097, 0.9637], ["O", 0.5767, 0.1918, 0.7019], ["O", 0.7121, 0.8032, 0.8663], ["Al", 0.1674, 0.1209, 0.7259], ["Al", 0.7019, 0.363, 0.6851], ["Al", 0.7265, 0.9275, 0.8395], ["O", 0.1523, 0.8289, 0.6474], ["O", 0.8121, 0.6546, 0.9642], ["O", 0.8973, 0.0641, 0.8554], ["O", 0.6612, 0.8073, 0.9638], ["O", 0.5728, 0.941, 0.8345], ["O", 0.0645, 0.181, 0.8077], ["Al", 0.1772, 0.654, 0.6737], ["O", 0.9239, 0.345, 0.8334], ["O", 0.4253, 0.6466, 0.8544], ["Sm", 0.0059, 0.3401, 0.7391], ["O", 0.4629, 0.9083, 0.7416], ["Al", 0.8267, 0.0015, 0.6697], ["Al", 0.3299, 0.488, 0.7022], ["Al", 0.7841, 0.5191, 0.7673], ["O", 0.9848, 0.9962, 0.646], ["O", 0.2394, 0.7109, 0.9139], ["O", 0.6672, 0.3256, 0.9639], ["O", 0.9839, 0.1628, 0.6897]]}, "definitions": "The barrier for holes is the channel's valence edge less the insulator's, and that for electrons is the insulator's conduction edge less the channel's. By our own rule, the glass's valence edge passes over one filled level for every 20 anions, which in oxides usually puts it 0.2 to 0.7 eV under the highest, and with nitrogen can put it further. Its conduction edge passes over up to as many empty levels that are spread over fewer than ten atoms.", "run_times": ["r²SCAN and HSE06 on the channel's crystal in our DFT code (8 atoms): 8 s on 16 vCPUs (Intel Xeon).", "melt, quench and vibrations of the glass with PET-MAD, 6 runs (115 atoms): 1,378 to 2,561 s each on 4 vCPUs (AMD EPYC).", "r²SCAN relaxation of the glass in our DFT code, 6 runs (115 atoms): 91 to 213 s each on 16 vCPUs (AMD EPYC, Intel Xeon).", "levels of the glass in our DFT code, once with HSE06 and twice with dielectric-dependent PBE0, 6 runs (115 atoms): 148 to 347 s each on 16 vCPUs (AMD EPYC, Intel Xeon).", "melt and quench of the insulator on the channel with PET-MAD, 10 runs (290 atoms): 529 to 1,495 s each on 16 vCPUs (AMD EPYC, Intel Xeon).", "r²SCAN relaxation of the stack in our DFT code, 10 runs (386 atoms): 174 to 609 s each on 16 vCPUs (Intel Xeon)."]}